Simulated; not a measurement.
{"formula": "ScNi2Rh", "space_group": "P4/mmm", "property": "Bader charges", "method": {"name": "r²SCAN, with Bader's analysis of the density", "program": "our DFT code", "known_error": "In our tests on over 100 crystals, our DFT code's and VASP's mean charges of an element differed by 0.01 e in the median, and by about 0.3 e at most, in perchlorates, where our DFT code's match a calculation with all the electrons."}, "notes": ["A Bader charge is not an oxidation state: in a salt it's usually smaller, and in an alloy it also counts how the atoms share the space.", "Our own script averages the atoms' charges, and gives any maximum of the density on a bond between two like atoms of a non-metal or metalloid to those atoms.", "Electrons between the atoms, as in an electride, count as an atom's unless the density has a maximum there.", "The remaining notes are on the crystal's structure and ground state.", "r²SCAN can give a metal moments that are too large, or that the real one lacks, and can choose the wrong order."], "structure": {"cell": {"a": 3.722, "c": 3.844}, "sites": [["Sc", "1a", 0, 0, 0], ["Ni", "2e", 0, 0.5, 0.5], ["Rh", "1c", 0.5, 0.5, 0]], "relaxed_in": "r²SCAN", "starting_structure": "a calculated one from the Alexandria database"}, "values": {"mean_charges_e": {"Sc": 1.54, "Ni": -0.34, "Rh": -0.86}, "mean_basin_volumes_Å3": {"Sc": 9.2, "Ni": 13.2, "Rh": 17.6}}, "ground_state": {"method": "r²SCAN", "program": "our DFT code", "energy_above_hull_meV_per_atom": 60, "magnetic_order": "ferromagnetic"}, "run_times": {"this_property": ["Our DFT code, r²SCAN single point with Bader charges (4 atoms, 3,888 k-points, spin-polarised): 85 s on 4 vCPUs (AMD EPYC)."]}}